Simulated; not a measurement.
{"formula": "Sr6BiAl(BO3)6", "space_group": "R-3", "property": "infrared spectrum", "method": {"name": "r²SCAN, from the harmonic vibrations at Γ and the Born charges", "program": "dft", "known_error": "In our tests of r²SCAN on 200 measured infrared and Raman lines of 41 crystals, half of the frequencies were within 1.6% and nine in ten within 7%, soft ones worst, but no intensity was compared with a measurement."}, "notes": ["By symmetry, the optical modes are 15Ag + 15Eg, seen in Raman spectra alone; and 16Au + 16Eu, seen in infrared spectra alone.", "Only a few kinds of bond are examined in naming a mode's motion, so it may also stretch others.", "The lines are at their harmonic, transverse frequencies. Stability away from Γ wasn't calculated. Intensities are areas, averaged over directions and for a mole of the formula as it's written. A relative one has the largest as 100, and is null where symmetry forbids the line. Brackets give the direction of the field that is absorbed. Only the main shares of the kinetic energy are given.", "The values leave out spin–orbit coupling.", "The remaining notes are on the crystal's structure and ground state.", "With spin–orbit coupling a gap in r²SCAN is usually too narrow, so it needn't be nearer the real one than the gap without."], "structure": {"cell": {"a": 12.234, "c": 9.146}, "sites": [["Sr", "18f", 0.0419, 0.472, 0.3039], ["Bi", "3a", 0, 0, 0], ["Al", "3b", 0, 0, 0.5], ["B", "18f", 0.0572, 0.1914, 0.2471], ["O", "18f", 0.0073, 0.2619, 0.1965], ["O", "18f", 0.0322, 0.866, 0.1572], ["O", "18f", 0.0386, 0.1485, 0.3896]], "relaxed_in": "r²SCAN", "starting_structure": "a calculated one from the Materials Cloud three-dimensional crystals database, as copied in the data set Massive Atomic Diversity"}, "values": {"infrared_active_lines": 32, "strongest_line_cm-1": 1201, "its_intensity_km_per_mol": 6101, "total_intensity_km_per_mol": 24669, "highest_polar_longitudinal_frequency_cm-1": 1354, "lines": [{"frequency_cm-1": 83, "symmetry": "Eu (⊥ c)", "relative_intensity": 0, "raman_active": false, "kinetic_energy": "Bi 54%, Sr 32%"}, {"frequency_cm-1": 85, "symmetry": "Au (∥ c)", "relative_intensity": 0, "raman_active": false, "kinetic_energy": "Sr 80%"}, {"frequency_cm-1": 87, "symmetry": "Ag", "relative_intensity": null, "raman_active": true, "kinetic_energy": "Sr 80%, O 17%"}, {"frequency_cm-1": 99, "symmetry": "Au (∥ c)", "relative_intensity": 1, "raman_active": false, "kinetic_energy": "Bi 46%, Sr 36%, O 16%"}, {"frequency_cm-1": 101, "symmetry": "Eg", "relative_intensity": null, "raman_active": true, "kinetic_energy": "Sr 96%"}, {"frequency_cm-1": 107, "symmetry": "Eu (⊥ c)", "relative_intensity": 2, "raman_active": false, "kinetic_energy": "Sr 91%"}, {"frequency_cm-1": 110, "symmetry": "Ag", "relative_intensity": null, "raman_active": true, "kinetic_energy": "Sr 75%, O 24%"}, {"frequency_cm-1": 134, "symmetry": "Eg", "relative_intensity": null, "raman_active": true, "kinetic_energy": "Sr 93%"}, {"frequency_cm-1": 136, "symmetry": "Ag", "relative_intensity": null, "raman_active": true, "kinetic_energy": "Sr 91%"}, {"frequency_cm-1": 145, "symmetry": "Eu (⊥ c)", "relative_intensity": 8, "raman_active": false, "kinetic_energy": "Sr 53%, O 29%"}, {"frequency_cm-1": 146, "symmetry": "Au (∥ c)", "relative_intensity": 10, "raman_active": false, "kinetic_energy": "O 51%, Sr 21%, Bi 21%"}, {"frequency_cm-1": 161, "symmetry": "Ag", "relative_intensity": null, "raman_active": true, "kinetic_energy": "O 69%, Sr 22%", "motion": "shifts BO₃ groups"}, {"frequency_cm-1": 170, "symmetry": "Au (∥ c)", "relative_intensity": 6, "raman_active": false, "kinetic_energy": "Sr 75%, O 18%"}, {"frequency_cm-1": 172, "symmetry": "Eg", "relative_intensity": null, "raman_active": true, "kinetic_energy": "Sr 89%"}, {"frequency_cm-1": 176, "symmetry": "Eu (⊥ c)", "relative_intensity": 16, "raman_active": false, "kinetic_energy": "O 62%, Sr 27%"}, {"frequency_cm-1": 192, "symmetry": "Eg", "relative_intensity": null, "raman_active": true, "kinetic_energy": "O 83%", "motion": "shifts BO₃ groups"}, {"frequency_cm-1": 200, "symmetry": "Eu (⊥ c)", "relative_intensity": 12, "raman_active": false, "kinetic_energy": "O 79%"}, {"frequency_cm-1": 207, "symmetry": "Au (∥ c)", "relative_intensity": 6, "raman_active": false, "kinetic_energy": "O 71%, Sr 18%"}, {"frequency_cm-1": 211, "symmetry": "Eu (⊥ c)", "relative_intensity": 2, "raman_active": false, "kinetic_energy": "O 64%, Sr 23%"}, {"frequency_cm-1": 217, "symmetry": "Ag", "relative_intensity": null, "raman_active": true, "kinetic_energy": "O 79%, Sr 17%", "motion": "turns BO₃ groups"}, {"frequency_cm-1": 218, "symmetry": "Eg", "relative_intensity": null, "raman_active": true, "kinetic_energy": "O 90%", "motion": "turns BO₃ groups"}, {"frequency_cm-1": 225, "symmetry": "Au (∥ c)", "relative_intensity": 3, "raman_active": false, "kinetic_energy": "O 72%", "motion": "shifts BO₃ groups"}, {"frequency_cm-1": 227, "symmetry": "Eg", "relative_intensity": null, "raman_active": true, "kinetic_energy": "O 91%", "motion": "turns BO₃ groups"}, {"frequency_cm-1": 232, "symmetry": "Ag", "relative_intensity": null, "raman_active": true, "kinetic_energy": "O 85%"}, {"frequency_cm-1": 235, "symmetry": "Eu (⊥ c)", "relative_intensity": 11, "raman_active": false, "kinetic_energy": "O 78%", "motion": "turns BO₃ groups"}, {"frequency_cm-1": 257, "symmetry": "Au (∥ c)", "relative_intensity": 7, "raman_active": false, "kinetic_energy": "O 89%", "motion": "turns BO₃ groups"}, {"frequency_cm-1": 259, "symmetry": "Eg", "relative_intensity": null, "raman_active": true, "kinetic_energy": "O 79%, B 16%", "motion": "shifts BO₃ groups"}, {"frequency_cm-1": 266, "symmetry": "Eu (⊥ c)", "relative_intensity": 10, "raman_active": false, "kinetic_energy": "O 93%", "motion": "turns BO₃ groups"}, {"frequency_cm-1": 295, "symmetry": "Au (∥ c)", "relative_intensity": 0, "raman_active": false, "kinetic_energy": "O 86%"}, {"frequency_cm-1": 297, "symmetry": "Ag", "relative_intensity": null, "raman_active": true, "kinetic_energy": "O 81%", "motion": "shifts BO₃ groups"}, {"frequency_cm-1": 323, "symmetry": "Eg", "relative_intensity": null, "raman_active": true, "kinetic_energy": "O 87%", "motion": "shifts BO₃ groups"}, {"frequency_cm-1": 329, "symmetry": "Eu (⊥ c)", "relative_intensity": 2, "raman_active": false, "kinetic_energy": "O 84%", "motion": "shifts BO₃ groups"}, {"frequency_cm-1": 339, "symmetry": "Ag", "relative_intensity": null, "raman_active": true, "kinetic_energy": "O 88%"}, {"frequency_cm-1": 341, "symmetry": "Eg", "relative_intensity": null, "raman_active": true, "kinetic_energy": "O 94%", "motion": "turns BO₃ groups"}, {"frequency_cm-1": 349, "symmetry": "Au (∥ c)", "relative_intensity": 3, "raman_active": false, "kinetic_energy": "O 89%", "motion": "turns BO₃ groups"}, {"frequency_cm-1": 395, "symmetry": "Au (∥ c)", "relative_intensity": 19, "raman_active": false, "kinetic_energy": "Al 74%, O 24%"}, {"frequency_cm-1": 418, "symmetry": "Ag", "relative_intensity": null, "raman_active": true, "kinetic_energy": "O 90%", "motion": "turns BO₃ groups"}, {"frequency_cm-1": 435, "symmetry": "Eu (⊥ c)", "relative_intensity": 16, "raman_active": false, "kinetic_energy": "Al 75%, O 21%", "motion": "stretches Al–O"}, {"frequency_cm-1": 584, "symmetry": "Eg", "relative_intensity": null, "raman_active": true, "kinetic_energy": "O 91%", "motion": "bends BO₃ groups"}, {"frequency_cm-1": 584, "symmetry": "Eu (⊥ c)", "relative_intensity": 4, "raman_active": false, "kinetic_energy": "O 92%", "motion": "bends BO₃ groups"}, {"frequency_cm-1": 588, "symmetry": "Ag", "relative_intensity": null, "raman_active": true, "kinetic_energy": "O 93%", "motion": "bends BO₃ groups"}, {"frequency_cm-1": 593, "symmetry": "Au (∥ c)", "relative_intensity": 0, "raman_active": false, "kinetic_energy": "O 92%", "motion": "bends BO₃ groups"}, {"frequency_cm-1": 605, "symmetry": "Eg", "relative_intensity": null, "raman_active": true, "kinetic_energy": "O 91%", "motion": "bends BO₃ groups"}, {"frequency_cm-1": 605, "symmetry": "Au (∥ c)", "relative_intensity": 0, "raman_active": false, "kinetic_energy": "O 86%", "motion": "bends BO₃ groups"}, {"frequency_cm-1": 615, "symmetry": "Ag", "relative_intensity": null, "raman_active": true, "kinetic_energy": "O 86%", "motion": "bends BO₃ groups"}, {"frequency_cm-1": 622, "symmetry": "Eu (⊥ c)", "relative_intensity": 1, "raman_active": false, "kinetic_energy": "O 87%", "motion": "bends BO₃ groups"}, {"frequency_cm-1": 745, "symmetry": "Eu (⊥ c)", "relative_intensity": 20, "raman_active": false, "kinetic_energy": "B 80%, O 20%", "motion": "bends BO₃ groups"}, {"frequency_cm-1": 750, "symmetry": "Au (∥ c)", "relative_intensity": 3, "raman_active": false, "kinetic_energy": "B 79%, O 20%", "motion": "bends BO₃ groups"}, {"frequency_cm-1": 762, "symmetry": "Eg", "relative_intensity": null, "raman_active": true, "kinetic_energy": "B 78%, O 22%", "motion": "bends BO₃ groups"}, {"frequency_cm-1": 766, "symmetry": "Ag", "relative_intensity": null, "raman_active": true, "kinetic_energy": "B 76%, O 24%", "motion": "bends BO₃ groups"}, {"frequency_cm-1": 926, "symmetry": "Au (∥ c)", "relative_intensity": 0, "raman_active": false, "kinetic_energy": "O 97%", "motion": "stretches B–O symmetrically"}, {"frequency_cm-1": 930, "symmetry": "Eg", "relative_intensity": null, "raman_active": true, "kinetic_energy": "O 99%", "motion": "stretches B–O symmetrically"}, {"frequency_cm-1": 938, "symmetry": "Eu (⊥ c)", "relative_intensity": 1, "raman_active": false, "kinetic_energy": "O 97%", "motion": "stretches B–O symmetrically"}, {"frequency_cm-1": 946, "symmetry": "Ag", "relative_intensity": null, "raman_active": true, "kinetic_energy": "O 97%", "motion": "stretches B–O symmetrically"}, {"frequency_cm-1": 1201, "symmetry": "Au (∥ c)", "relative_intensity": 100, "raman_active": false, "kinetic_energy": "B 76%, O 24%", "motion": "stretches B–O antisymmetrically"}, {"frequency_cm-1": 1204, "symmetry": "Eg", "relative_intensity": null, "raman_active": true, "kinetic_energy": "B 75%, O 25%", "motion": "stretches B–O antisymmetrically"}, {"frequency_cm-1": 1211, "symmetry": "Eu (⊥ c)", "relative_intensity": 64, "raman_active": false, "kinetic_energy": "B 74%, O 26%", "motion": "stretches B–O antisymmetrically"}, {"frequency_cm-1": 1270, "symmetry": "Ag", "relative_intensity": null, "raman_active": true, "kinetic_energy": "B 73%, O 27%", "motion": "stretches B–O antisymmetrically"}, {"frequency_cm-1": 1291, "symmetry": "Eg", "relative_intensity": null, "raman_active": true, "kinetic_energy": "B 73%, O 27%", "motion": "stretches B–O antisymmetrically"}, {"frequency_cm-1": 1308, "symmetry": "Au (∥ c)", "relative_intensity": 16, "raman_active": false, "kinetic_energy": "B 73%, O 26%", "motion": "stretches B–O antisymmetrically"}, {"frequency_cm-1": 1311, "symmetry": "Eu (⊥ c)", "relative_intensity": 59, "raman_active": false, "kinetic_energy": "B 72%, O 28%", "motion": "stretches B–O antisymmetrically"}, {"frequency_cm-1": 1342, "symmetry": "Ag", "relative_intensity": null, "raman_active": true, "kinetic_energy": "B 69%, O 31%", "motion": "stretches B–O antisymmetrically"}]}, "ground_state": {"method": "r²SCAN", "program": "dft", "energy_above_hull_meV_per_atom": 0, "magnetic_order": "none"}, "notes_on_the_results": {"notes": ["The Born charges, as means over directions and each element's atoms, are 2.54 for Sr, 4.26 for Bi, 3.20 for Al, 2.00 for B and −1.93 for O. A line's dipole needn't follow from the mean Born charges, since their principal values run from 0.46 to 2.88 for B and from −2.96 to −1.31 for O.", "The remaining notes are on the crystal's structure and ground state.", "Without spin–orbit coupling, a wide gap in r²SCAN of an oxide of Bi is typically within about 10% of the measured edge of absorption."]}, "run_times": {"this_property": ["r²SCAN DFPT Γ-point phonons, permittivity and Born charges with their ground state (32 atoms, 3×3×3 k-mesh, further k-points of its own for the field's response): 89 s on 16 vCPUs (AMD EPYC)."]}}